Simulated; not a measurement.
{"material": "amorphous SiO₂/largely crystalline HfO₂ with an oxide layer of 75% Y and 25% Lu", "family": "dipole layers between amorphous silica and largely crystalline hafnia", "design": {"dopant": "Y", "codopant": "Lu", "share": 25}, "added_cations_1e14_per_cm2": {"Lu": 1.81, "Y": 5.44}, "method": "Learned potentials made this structure. NEP89 quenched the two films, and PET-MAD relaxed them, and then, with every mass set to 25 u, melted the middle of the stack at 5000 K, held it at 3200 K for 4.5 ps, cooled it to 1400 K in 9 ps and then to 100 K, and relaxed it. r²SCAN at 500 eV (PAW, Γ point, dipole correction) then relaxed it for up to 12 steps, towards 0.12 eV/Å. Atoms tagged 0 stayed where the potentials put them, and those tagged 2 moved as one body. The undoped stacks' and crystalline oxides' values were calculated beforehand in the DFT code, with the same PAW files. A threshold shift is the vacuum step of a blank, which is the same stack with a layer of HfO₂, less this stack's.", "check_against_measurements": "This method missed its check: for six elements, differences between mean shifts were 0.32 V off, where 0.25 was allowed and predicting no change gives 0.44. That supports a large change's direction, and not its size. The other quantities are unchecked. No measured shift was compared for Lu. Measured with Y alone, in other stacks: −0.14 V for 0.1 nm of its oxide, and −0.22 V for 0.7 nm (Zheng et al., IEEE Transactions on Electron Devices, 2022).", "limits": "There is no silicon channel, gate metal or fixed charge, and the layer was put at the interface by hand. The potentials have no explicit long-range electrostatics. PET-MAD's energies favour large dipoles more than r²SCAN's do, so it probably exaggerates differences between layers. The slab's free faces can set its gap. The melt's height is fixed by an assumed volume for each oxide, which the added thickness mostly repeats.", "note": "This is one small glass. Its step scatters from glass to glass by 0.6 to 1.2 V, depending on the layer, so only the mean of many is a prediction. A state's shares are as the DFT code divides it among the atoms, and another division would give other shares.", "zero_of_the_shifts": "The blank only adds HfO₂ to HfO₂, which should shift nothing, yet its vacuum step lies 0.26 ± 0.05 V from that of the stack with no layer, for an unknown cause. So the zero of these shifts is unsure by about that much, and those from the blank were mostly more negative than the measured ones.", "threshold_shift_of_all_cells_V": {"mean": -0.288, "standard_error": 0.077, "cells": 128, "mean_from_the_stack_with_no_layer": -0.024}, "r2SCAN": {"vacuum_step_hafnia_less_silica_eV": -2.192, "slab_gap_eV": 3.576, "highest_filled_state_shares": {"O": 0.95, "Si": 0.01, "Hf": 0.02, "Y": 0.02, "Lu": 0.0}, "lowest_empty_state_shares": {"O": 0.42, "Si": 0.0, "Hf": 0.58, "Y": 0.0, "Lu": 0.0}, "threshold_shift_V": 1.165, "largest_force_left_eV_per_angstrom": 0.085, "dopants": {"Lu": {"effective_coordination_number": 5.16, "oxygen_bond_angstrom": 2.219, "share_of_its_oxygens_on_Si": 0.36, "share_of_its_oxygens_on_Hf": 0.45}, "Y": {"effective_coordination_number": 5.43, "oxygen_bond_angstrom": 2.269, "share_of_its_oxygens_on_Si": 0.56, "share_of_its_oxygens_on_Hf": 0.52}}, "Si_O_Si_bridges": 40, "oxygens_on_one_Si": 16, "O_O_bonds": 0}, "structure_from_the_learned_potentials": {"cell_angstrom": [10.5, 10.5, 29.0], "elements": "O Si O Si O O O O O O Si O Si O O O O Si O Si O O O Si O O Si O O O O Si Si Si O O Si O Si O O O O O O O Si Si Si O Si O Si Si O Si O O O O Si O Si Si O O O O O O Si O O Hf O O O O O O O Hf O O Hf O O Hf Hf Hf Hf O O O O O Hf O O O O O Hf O Hf Hf Hf O Hf O Hf Hf O O O Hf O Hf Hf O O O O Hf O O O O O O Hf O O Hf O O Hf O O Hf Hf O O O Y O O O Lu Y Y Y O Y O O Lu O O O O Y O O", "tags": "10001100010110110101101110011001111100011100111000100111100001000000010011211212221112221112221121211221212112211211211221221222211222112112221111111111111111111111", "positions_angstrom": [[1.067, 0.886, 10.388], [8.499, 0.38, 6.348], [6.005, 5.307, 7.94], [9.253, 5.872, 6.883], [6.638, 1.867, 12.134], [6.859, 3.562, 9.892], [2.183, 1.842, 8.129], [8.112, 10.235, 7.791], [0.698, 2.908, 6.208], [6.126, 9.035, 9.251], [9.8, 2.844, 7.055], [8.426, 5.719, 10.623], [1.357, 0.909, 11.99], [5.594, 0.103, 7.322], [2.871, 0.921, 12.548], [8.891, 2.391, 11.108], [1.512, 9.627, 7.797], [6.721, 8.388, 10.612], [10.091, 1.973, 8.392], [9.185, 6.952, 9.828], [4.277, 3.987, 9.585], [7.318, 10.379, 5.336], [6.917, 1.006, 9.662], [2.86, 4.252, 10.379], [6.119, 6.911, 11.025], [7.854, 5.862, 6.051], [1.434, 7.113, 6.034], [6.418, 9.368, 11.84], [0.708, 10.136, 12.762], [1.994, 0.681, 5.768], [9.397, 4.352, 7.422], [1.834, 7.151, 10.662], [9.549, 2.589, 12.616], [1.032, 2.027, 9.243], [2.331, 7.372, 12.185], [1.57, 0.921, 15.086], [5.011, 2.874, 6.133], [5.503, 6.865, 5.833], [4.252, 7.87, 5.84], [8.33, 8.256, 10.309], [2.572, 8.342, 9.788], [0.69, 2.351, 12.52], [9.069, 6.907, 8.146], [4.816, 9.271, 5.125], [0.231, 7.097, 10.33], [3.076, 4.122, 11.977], [7.274, 5.93, 11.816], [2.5, 8.381, 8.189], [2.096, 2.129, 6.524], [8.59, 2.023, 6.326], [4.375, 0.743, 16.367], [5.71, 4.23, 5.552], [5.738, 3.947, 8.816], [4.785, 8.094, 15.512], [7.873, 6.72, 13.044], [7.306, 2.218, 10.68], [1.522, 3.432, 9.912], [1.685, 7.072, 7.653], [0.053, 6.23, 5.915], [9.991, 10.393, 6.042], [1.025, 9.971, 6.267], [6.249, 4.795, 12.412], [6.66, 10.376, 8.503], [6.28, 5.552, 6.339], [3.852, 8.416, 7.307], [5.303, 1.534, 5.251], [3.381, 3.003, 6.099], [5.571, 2.79, 7.678], [1.128, 8.597, 5.439], [9.21, 3.902, 13.43], [5.718, 0.02, 5.698], [2.946, 6.941, 5.348], [1.013, 2.514, 19.081], [9.291, 9.473, 18.49], [6.354, 9.289, 22.055], [5.762, 0.775, 17.27], [5.097, 2.514, 19.477], [6.352, 4.042, 22.057], [1.07, 4.915, 20.233], [8.105, 3.716, 23.868], [8.104, 8.968, 23.868], [4.602, 5.156, 22.35], [8.87, 9.554, 16.269], [1.19, 3.42, 15.807], [9.679, 3.466, 19.736], [9.853, 9.29, 22.052], [1.111, 1.274, 23.815], [8.103, 10.405, 22.342], [10.33, 10.3, 14.809], [6.494, 1.014, 19.399], [7.707, 0.984, 16.241], [9.856, 1.316, 21.861], [4.605, 1.274, 23.815], [2.851, 4.043, 22.057], [0.486, 10.317, 17.551], [6.107, 5.299, 18.206], [4.605, 10.404, 22.343], [9.97, 7.35, 18.423], [1.102, 3.714, 23.875], [0.495, 9.183, 19.896], [5.198, 10.105, 20.054], [6.354, 6.566, 21.866], [2.853, 7.82, 23.447], [4.8, 7.47, 19.55], [2.853, 2.567, 23.442], [2.671, 3.573, 19.751], [9.854, 2.57, 23.443], [9.718, 1.582, 16.079], [1.142, 1.736, 16.924], [1.099, 8.967, 23.869], [1.103, 5.155, 22.35], [0.776, 7.269, 19.832], [4.256, 4.362, 14.264], [2.856, 1.32, 21.855], [7.937, 10.033, 20.27], [4.115, 6.156, 18.298], [4.599, 3.714, 23.871], [6.335, 8.418, 20.115], [7.492, 0.044, 12.981], [9.857, 4.039, 22.056], [8.096, 1.277, 23.812], [3.04, 4.436, 18.135], [1.11, 6.527, 23.819], [1.102, 10.406, 22.342], [7.57, 8.123, 18.606], [2.858, 6.57, 21.863], [2.852, 9.294, 22.06], [9.853, 6.566, 21.865], [8.105, 6.526, 23.821], [7.394, 2.91, 15.732], [6.268, 4.103, 19.778], [6.352, 1.317, 21.856], [4.605, 8.964, 23.868], [6.354, 7.818, 23.447], [8.186, 5.089, 20.209], [7.792, 2.62, 19.862], [9.854, 7.822, 23.444], [4.428, 4.909, 20.284], [4.328, 1.847, 15.194], [6.352, 2.569, 23.44], [8.105, 5.156, 22.348], [4.604, 6.523, 23.825], [3.048, 0.796, 17.348], [9.416, 4.149, 18.003], [8.198, 7.638, 14.902], [2.295, 7.248, 18.637], [8.746, 5.919, 16.044], [1.204, 8.786, 15.186], [8.234, 6.077, 18.033], [9.452, 3.916, 15.627], [6.015, 3.098, 14.036], [2.203, 9.021, 17.152], [2.548, 5.813, 10.099], [2.579, 2.837, 14.073], [4.26, 7.673, 14.041], [8.876, 9.313, 13.68], [4.27, 5.804, 12.776], [6.318, 7.999, 15.781], [3.912, 7.306, 16.643], [6.591, 0.425, 14.624], [8.137, 0.687, 18.171], [2.614, 9.2, 13.506], [4.107, 9.664, 15.72], [9.091, 1.287, 13.499]]}, "structure_after_r2SCAN": {"cell_angstrom": [10.5, 10.5, 29.0], "elements": "O Si O Si O O O O O O Si O Si O O O O Si O Si O O O Si O O Si O O O O Si Si Si O O Si O Si O O O O O O O Si Si Si O Si O Si Si O Si O O O O Si O Si Si O O O O O O Si O O Hf O O O O O O O Hf O O Hf O O Hf Hf Hf Hf O O O O O Hf O O O O O Hf O Hf Hf Hf O Hf O Hf Hf O O O Hf O Hf Hf O O O O Hf O O O O O O Hf O O Hf O O Hf O O Hf Hf O O O Y O O O Lu Y Y Y O Y O O Lu O O O O Y O O", "tags": "10001100010110110101101110011001111100011100111000100111100001000000010011211212221112221112221121211221212112211211211221221222211222112112221111111111111111111111", "positions_angstrom": [[1.084, 0.866, 10.32], [8.499, 0.38, 6.348], [6.005, 5.307, 7.94], [9.253, 5.872, 6.883], [6.715, 1.908, 12.079], [6.9, 3.57, 9.846], [2.183, 1.842, 8.129], [8.112, 10.235, 7.791], [0.698, 2.908, 6.208], [6.129, 9.03, 9.23], [9.8, 2.844, 7.055], [8.459, 5.702, 10.552], [1.436, 0.916, 11.896], [5.594, 0.103, 7.322], [2.964, 0.928, 12.4], [8.959, 2.373, 11.002], [1.512, 9.627, 7.797], [6.737, 8.379, 10.576], [10.091, 1.973, 8.392], [9.212, 6.96, 9.804], [4.288, 3.991, 9.587], [7.318, 10.379, 5.336], [6.932, 0.999, 9.656], [2.855, 4.255, 10.342], [6.131, 6.895, 10.943], [7.854, 5.862, 6.051], [1.434, 7.113, 6.034], [6.437, 9.354, 11.808], [0.803, 10.138, 12.662], [1.994, 0.681, 5.768], [9.397, 4.352, 7.422], [1.849, 7.153, 10.648], [9.63, 2.6, 12.498], [1.027, 2.037, 9.217], [2.376, 7.355, 12.161], [1.674, 0.949, 14.923], [5.011, 2.874, 6.133], [5.503, 6.865, 5.833], [4.252, 7.87, 5.84], [8.347, 8.255, 10.293], [2.588, 8.348, 9.787], [0.769, 2.354, 12.424], [9.069, 6.907, 8.146], [4.816, 9.271, 5.125], [0.249, 7.109, 10.327], [3.079, 4.127, 11.936], [7.295, 5.912, 11.713], [2.5, 8.381, 8.189], [2.096, 2.129, 6.524], [8.59, 2.023, 6.326], [4.453, 0.787, 16.185], [5.71, 4.23, 5.552], [5.738, 3.947, 8.816], [4.894, 8.129, 15.348], [7.869, 6.726, 12.933], [7.365, 2.232, 10.616], [1.511, 3.449, 9.881], [1.685, 7.072, 7.653], [0.053, 6.23, 5.915], [9.991, 10.393, 6.042], [1.025, 9.971, 6.267], [6.278, 4.776, 12.287], [6.66, 10.376, 8.503], [6.28, 5.552, 6.339], [3.852, 8.416, 7.307], [5.303, 1.534, 5.251], [3.381, 3.003, 6.099], [5.571, 2.79, 7.678], [1.128, 8.597, 5.439], [9.282, 3.938, 13.258], [5.718, 0.02, 5.698], [2.946, 6.941, 5.348], [0.994, 2.577, 18.893], [9.318, 9.527, 18.258], [6.271, 9.418, 21.792], [5.839, 0.856, 17.082], [5.018, 2.602, 19.265], [6.269, 4.172, 21.793], [0.997, 5.006, 19.98], [8.022, 3.846, 23.604], [8.021, 9.097, 23.605], [4.519, 5.286, 22.087], [8.935, 9.59, 16.108], [1.278, 3.46, 15.63], [9.649, 3.544, 19.506], [9.77, 9.42, 21.788], [1.028, 1.403, 23.552], [8.02, 10.535, 22.079], [10.444, 10.308, 14.67], [6.471, 1.099, 19.145], [7.823, 1.05, 16.056], [9.773, 1.445, 21.598], [4.522, 1.403, 23.551], [2.768, 4.173, 21.794], [0.564, 10.347, 17.322], [6.052, 5.315, 17.92], [4.522, 10.534, 22.08], [9.956, 7.39, 18.119], [1.018, 3.844, 23.612], [0.452, 9.188, 19.665], [5.14, 10.211, 19.795], [6.27, 6.696, 21.602], [2.77, 7.95, 23.183], [4.809, 7.552, 19.19], [2.77, 2.697, 23.179], [2.676, 3.608, 19.528], [9.771, 2.699, 23.18], [9.818, 1.636, 15.919], [1.222, 1.778, 16.74], [1.016, 9.097, 23.606], [1.02, 5.284, 22.086], [0.73, 7.262, 19.533], [4.325, 4.456, 14.179], [2.773, 1.45, 21.591], [7.851, 10.149, 20.042], [4.085, 6.176, 18.012], [4.516, 3.844, 23.607], [6.281, 8.513, 19.864], [7.575, 0.067, 12.851], [9.774, 4.169, 21.793], [8.013, 1.407, 23.549], [3.002, 4.444, 17.897], [1.026, 6.656, 23.555], [1.019, 10.536, 22.078], [7.599, 8.192, 18.443], [2.775, 6.7, 21.599], [2.769, 9.424, 21.797], [9.77, 6.695, 21.602], [8.022, 6.655, 23.557], [7.491, 2.96, 15.559], [6.208, 4.18, 19.535], [6.269, 1.446, 21.593], [4.522, 9.093, 23.605], [6.271, 7.947, 23.184], [8.106, 5.196, 19.954], [7.726, 2.727, 19.609], [9.771, 7.952, 23.181], [4.365, 5.03, 20.025], [4.427, 1.88, 15.007], [6.268, 2.698, 23.177], [8.022, 5.285, 22.084], [4.521, 6.653, 23.561], [3.135, 0.854, 17.166], [9.397, 4.233, 17.789], [8.261, 7.69, 14.727], [2.289, 7.272, 18.39], [8.796, 5.958, 15.823], [1.318, 8.81, 15.025], [8.165, 6.145, 17.777], [9.554, 3.978, 15.444], [6.073, 3.175, 13.926], [2.286, 9.061, 16.977], [2.558, 5.818, 10.07], [2.667, 2.892, 13.928], [4.444, 7.765, 13.841], [8.981, 9.344, 13.518], [4.312, 5.852, 12.655], [6.401, 7.946, 15.734], [3.913, 7.321, 16.373], [6.694, 0.374, 14.506], [8.223, 0.783, 17.988], [2.741, 9.243, 13.365], [4.228, 9.699, 15.573], [9.168, 1.313, 13.395]]}, "run_times": ["melt and quench of 2 cells with the learned potential PET-MAD, 64 runs (164 atoms): 2,551 to 5,134 s each on 4 vCPUs (AMD EPYC, Intel Xeon).", "r²SCAN relaxation, 128 runs (164 atoms): 140 to 786 s each on 16 vCPUs (AMD EPYC, Intel Xeon).", "HSE06 single point, 4 runs (164 atoms): 558 to 772 s each on 16 vCPUs (AMD EPYC)."]}